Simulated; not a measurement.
{"material": "amorphous Al₀.₈Ti₀.₂O₁.₆ on Si₃Ge", "family": "amorphous insulators on silicon, germanium and other cubic channels", "design": {"channel": "Si3Ge", "host": "Al", "guest": "Ti", "share": 0.2, "nitrogen": 0}, "what": "one periodic stack of amorphous Al₀.₈Ti₀.₂O₁.₆ and Si₃Ge(001), with two interfaces", "formula": "Al40Ti10Ge24O96Si64", "method": "A stack is periodic, with two abrupt interfaces on Si₃Ge(001), and has no native oxide, interlayer, hydrogen or fixed charge. The insulator has just enough extra anions to take the electrons of the faces' cut bonds. The channel is an unstrained, ordered cell of eight atoms, and not a random alloy. The insulator was melted and quenched between the faces by the learned potential PET-MAD, with every mass set to 25 u, under restraints that keep the channel whole, its back bonds free of anions, the anions apart and the film unpolarised. Then r²SCAN relaxed it for up to about eight steps at one k-point, with the channel's inner planes held, and lined up the two sides by the potentials at their atoms. The insulator's edges are medians over 6 cells of the glass alone, which PET-MAD quenched and r²SCAN relaxed. They are from PBE0 with 1/ε∞ of exact exchange, in one snapshot of PET-MAD's zero-point and 300 K vibrations. The channel's edges are HSE06's at r²SCAN's lattice, with the valence edge raised as spin–orbit coupling raises r²SCAN's. The code is our DFT code, but for the channel's lattice and spin–orbit shift and the glass's ε∞, which are VASP's.", "check_against_measurements": {"summary": "This method failed its check, against internal photoemission from one group on 12 channels and photoemission from seven groups on silicon. Between channels, a change in the insulator's conduction edge over the channel's valence edge was 0.68 eV off (root mean square), where 0.5 was allowed and predicting no change gives 0.70. A change of insulator was 0.69 eV off for electrons, against 0.64, and 0.87 for holes, against 0.92. Without silica, both were about twice as far off as predicting no change. Against internal photoemission, the conduction edges of insulators other than silica lay 0.5 eV too low on silicon, on average, and 0.5 eV too high on germanium. Barriers for holes were 0.7 eV too high on average, and Al₂O₃'s and HfO₂'s on silicon 0.9 to 2.3 eV too high. Nine of the alloy channels weren't compared, SiGe among them. The channel's gap, which the barrier for electrons subtracts, is unchecked, as are the density, the permittivity and the bonds.", "properties": {}}, "caveats": ["The potential feels no long-range field, and it sets where the ions near the interface end up, and so the interface's dipole. Melting eight pairs again in r²SCAN moved their mean barriers by up to 0.7 eV, and the standard errors leave that out.", "A stack has a gap if r²SCAN gives it over 0.3 eV at its one k-point. The others are averaged in, and the mean is unsound if they are the majority.", "By our own rule, a cell is partly crystallised if its cations' strongest Bragg peak is over half a perfect crystal's. Glassy ones have 0.15 to 0.4 of it, and some lie between.", "The hybrid's gaps of these glasses can miss those of real films by about 2 eV either way. Silica's is 9.9 eV against a measured 8.9 (Afanas'ev and Stesmans, 2000)."], "against_photoemission": "This very pair wasn't compared. In the check's Al₂O₃ on Si, the insulator's conduction edge over the channel's valence edge is 1.37 eV below the median of 4 series of measurements (whose values span 0.6 eV), and the barrier for holes is 1.87 eV above the median of 6 series of measurements (whose values span 1.0 eV). This design may miss by another amount.", "this_stack": {"electron_barrier_ev": null, "hole_barrier_ev": null, "r2scan_gap_at_one_k_point_ev": 0.044}, "mean_of_all_stacks": {"electron_barrier_ev": null, "hole_barrier_ev": null, "percent_with_a_gap": 20.0}, "partly_crystallised": false, "strongest_bragg_peak_of_the_cations": 0.238, "mean_atom_of_the_channel_faces": {"bonds_to_insulator_anions": 2.062, "bonds_to_insulator_cations": 0.188, "bonds_along_the_face": 0.0, "share_with_under_four_bonds": 0.062}, "largest_force_left_ev_angstrom": 0.041, "quench_ps": 13.8, "structure_from_learned_potential": {"lattice_angstrom": [[10.99, 0.0, 0.0], [0.0, 10.99, 0.0], [0.0, 0.0, 30.449]], "sites_fractional": [["Si", 0.9798, 0.9906, 0.4481], ["Si", 0.2798, 0.261, 0.4545], ["Si", 0.0291, 0.5179, 0.4567], ["Si", 0.2382, 0.7255, 0.4643], ["Si", 0.4841, 0.0162, 0.4517], ["Si", 0.7738, 0.2649, 0.4432], ["Si", 0.4808, 0.47, 0.4584], ["Si", 0.7839, 0.775, 0.4594], ["Ge", 0.1286, 0.3704, 0.4114], ["Si", 0.3754, 0.1324, 0.4016], ["Ge", 0.1346, 0.8711, 0.4129], ["Si", 0.3816, 0.6266, 0.4148], ["Ge", 0.6198, 0.3758, 0.4072], ["Si", 0.877, 0.1226, 0.4009], ["Ge", 0.6243, 0.8747, 0.4151], ["Si", 0.8824, 0.6272, 0.4119], ["Si", 0.0047, 0.2527, 0.3611], ["Ge", 0.2479, 0.9988, 0.3615], ["Si", 0.0032, 0.7512, 0.3638], ["Ge", 0.2549, 0.5025, 0.3644], ["Si", 0.5027, 0.2527, 0.3592], ["Ge", 0.744, 0.9947, 0.3612], ["Si", 0.5004, 0.7501, 0.3657], ["Ge", 0.7531, 0.506, 0.3635], ["Si", 0.1236, 0.1264, 0.3158], ["Si", 0.3764, 0.3736, 0.3158], ["Si", 0.1236, 0.6264, 0.3158], ["Si", 0.3764, 0.8736, 0.3158], ["Si", 0.6236, 0.1264, 0.3158], ["Si", 0.8764, 0.3736, 0.3158], ["Si", 0.6236, 0.6264, 0.3158], ["Si", 0.8764, 0.8736, 0.3158], ["Si", 0.9986, 0.0014, 0.2717], ["Si", 0.2514, 0.2486, 0.2717], ["Si", 0.9986, 0.5014, 0.2717], ["Si", 0.2514, 0.7486, 0.2717], ["Si", 0.4986, 0.0014, 0.2717], ["Si", 0.7514, 0.2486, 0.2717], ["Si", 0.4986, 0.5014, 0.2717], ["Si", 0.7514, 0.7486, 0.2717], ["Ge", 0.1236, 0.3736, 0.2266], ["Si", 0.3764, 0.1264, 0.2266], ["Ge", 0.1236, 0.8736, 0.2266], ["Si", 0.3764, 0.6264, 0.2266], ["Ge", 0.6236, 0.3736, 0.2266], ["Si", 0.8764, 0.1264, 0.2266], ["Ge", 0.6236, 0.8736, 0.2266], ["Si", 0.8764, 0.6264, 0.2266], ["Si", 0.9986, 0.2486, 0.1805], ["Ge", 0.2514, 0.0014, 0.1805], ["Si", 0.9986, 0.7486, 0.1805], ["Ge", 0.2514, 0.5014, 0.1805], ["Si", 0.4986, 0.2486, 0.1805], ["Ge", 0.7514, 0.0014, 0.1805], ["Si", 0.4986, 0.7486, 0.1805], ["Ge", 0.7514, 0.5014, 0.1805], ["Si", 0.1236, 0.1264, 0.1354], ["Si", 0.3764, 0.3736, 0.1354], ["Si", 0.1236, 0.6264, 0.1354], ["Si", 0.3764, 0.8736, 0.1354], ["Si", 0.6236, 0.1264, 0.1354], ["Si", 0.8764, 0.3736, 0.1354], ["Si", 0.6236, 0.6264, 0.1354], ["Si", 0.8764, 0.8736, 0.1354], ["Si", 0.0022, 0.9963, 0.0914], ["Si", 0.2511, 0.2516, 0.0907], ["Si", 0.9985, 0.5042, 0.0898], ["Si", 0.2487, 0.7547, 0.0919], ["Si", 0.495, 0.0031, 0.0901], ["Si", 0.7516, 0.2472, 0.0919], ["Si", 0.4979, 0.4984, 0.0911], ["Si", 0.7514, 0.7532, 0.0903], ["Ge", 0.1166, 0.368, 0.0446], ["Si", 0.3936, 0.1487, 0.0457], ["Ge", 0.1261, 0.8732, 0.043], ["Si", 0.377, 0.6334, 0.0495], ["Ge", 0.617, 0.3612, 0.0467], ["Si", 0.8644, 0.1092, 0.0494], ["Ge", 0.6221, 0.877, 0.045], ["Si", 0.8927, 0.6481, 0.0447], ["Si", 0.0062, 0.2067, 0.0059], ["Ge", 0.254, 0.0331, 0.9997], ["Si", 0.0182, 0.7491, 0.9832], ["Ge", 0.2262, 0.535, 0.0053], ["Si", 0.5527, 0.2409, 0.9834], ["Ge", 0.7327, 0.0063, 0.9912], ["Si", 0.5206, 0.7257, 0.0018], ["Ge", 0.7435, 0.5188, 0.012], ["Al", 0.6822, 0.6442, 0.8332], ["O", 0.3837, 0.0524, 0.7561], ["O", 0.1204, 0.2371, 0.8981], ["O", 0.2335, 0.7421, 0.7072], ["Ti", 0.0438, 0.0068, 0.5496], ["Al", 0.4226, 0.9849, 0.6291], ["O", 0.514, 0.0901, 0.8923], ["O", 0.102, 0.5311, 0.6532], ["Al", 0.5145, 0.5061, 0.6425], ["O", 0.5466, 0.2177, 0.8049], ["Al", 0.622, 0.4345, 0.5494], ["O", 0.7655, 0.0672, 0.8333], ["Al", 0.8971, 0.5478, 0.92], ["O", 0.2693, 0.3108, 0.7901], ["O", 0.067, 0.9577, 0.7152], ["O", 0.8801, 0.3908, 0.8898], ["O", 0.4338, 0.7981, 0.7729], ["O", 0.9639, 0.0505, 0.8977], ["O", 0.9628, 0.7214, 0.735], ["O", 0.8846, 0.359, 0.4552], ["Al", 0.6295, 0.1571, 0.5247], ["Ti", 0.1681, 0.2483, 0.841], ["Al", 0.7121, 0.9407, 0.7891], ["Al", 0.6109, 0.1174, 0.8489], ["O", 0.9852, 0.0502, 0.6068], ["O", 0.5071, 0.3369, 0.6444], ["O", 0.0512, 0.4771, 0.9302], ["O", 0.3848, 0.9408, 0.4824], ["O", 0.834, 0.9832, 0.6814], ["O", 0.5917, 0.9779, 0.6358], ["O", 0.2947, 0.4011, 0.8789], ["O", 0.4288, 0.2805, 0.9587], ["O", 0.1971, 0.5417, 0.763], ["O", 0.73, 0.6208, 0.7399], ["O", 0.3051, 0.1393, 0.8439], ["Al", 0.862, 0.7677, 0.5552], ["O", 0.478, 0.7444, 0.9518], ["O", 0.7625, 0.1278, 0.6113], ["Al", 0.59, 0.5504, 0.7473], ["O", 0.5284, 0.4945, 0.9117], ["Ti", 0.3443, 0.0539, 0.5248], ["O", 0.428, 0.0496, 0.5742], ["O", 0.4249, 0.3039, 0.7268], ["O", 0.9012, 0.1786, 0.7369], ["O", 0.6227, 0.5258, 0.6005], ["O", 0.2065, 0.9663, 0.5519], ["Al", 0.9107, 0.4709, 0.8362], ["O", 0.2706, 0.0262, 0.9375], ["O", 0.8325, 0.3658, 0.8042], ["O", 0.8064, 0.8663, 0.5993], ["O", 0.7816, 0.451, 0.5479], ["Al", 0.4846, 0.8385, 0.8277], ["O", 0.7898, 0.3509, 0.6261], ["O", 0.6621, 0.2982, 0.8634], ["O", 0.8696, 0.5814, 0.6565], ["O", 0.1288, 0.6263, 0.4645], ["O", 0.7887, 0.5739, 0.87], ["Al", 0.663, 0.3515, 0.8069], ["O", 0.1677, 0.6672, 0.5956], ["O", 0.8804, 0.8877, 0.4619], ["O", 0.7352, 0.7766, 0.8052], ["O", 0.6232, 0.6218, 0.0012], ["Al", 0.9051, 0.2127, 0.6108], ["O", 0.0038, 0.8489, 0.5512], ["O", 0.3704, 0.3735, 0.4679], ["O", 0.9502, 0.2479, 0.5569], ["Ti", 0.3419, 0.2811, 0.6607], ["O", 0.0147, 0.0589, 0.4943], ["Al", 0.6773, 0.0316, 0.6832], ["Al", 0.3969, 0.3997, 0.9239], ["Al", 0.8454, 0.3183, 0.7488], ["O", 0.8724, 0.9382, 0.7731], ["O", 0.7426, 0.2366, 0.4955], ["Al", 0.3057, 0.6797, 0.7594], ["O", 0.58, 0.4875, 0.6941], ["O", 0.9008, 0.6307, 0.5817], ["O", 0.6594, 0.2962, 0.9505], ["Al", 0.8662, 0.5952, 0.7142], ["Ti", 0.894, 0.3574, 0.5178], ["O", 0.1367, 0.6583, 0.9827], ["Al", 0.1032, 0.0084, 0.926], ["Ti", 0.9316, 0.0302, 0.8417], ["O", 0.0334, 0.8746, 0.9527], ["O", 0.6751, 0.0136, 0.5385], ["O", 0.0103, 0.4722, 0.508], ["O", 0.9336, 0.4386, 0.7241], ["Ti", 0.1923, 0.5239, 0.8977], ["O", 0.5427, 0.493, 0.506], ["O", 0.5733, 0.966, 0.8184], ["O", 0.2917, 0.4953, 0.9528], ["Ti", 0.0584, 0.3897, 0.684], ["Al", 0.0018, 0.3228, 0.9191], ["Al", 0.0083, 0.6471, 0.6249], ["O", 0.5066, 0.1262, 0.4895], ["O", 0.1011, 0.6638, 0.8727], ["Al", 0.0118, 0.7941, 0.894], ["Al", 0.3399, 0.764, 0.6625], ["Al", 0.5756, 0.3206, 0.7038], ["O", 0.354, 0.1243, 0.6525], ["O", 0.6815, 0.3392, 0.7474], ["Al", 0.9213, 0.9241, 0.6365], ["O", 0.6172, 0.5121, 0.8057], ["O", 0.2161, 0.3528, 0.7021], ["Al", 0.6581, 0.253, 0.622], ["Al", 0.2395, 0.7809, 0.8614], ["O", 0.0482, 0.146, 0.8216], ["O", 0.083, 0.4463, 0.8406], ["O", 0.1417, 0.8931, 0.8838], ["O", 0.2882, 0.389, 0.618], ["Al", 0.3678, 0.0367, 0.8873], ["O", 0.6011, 0.2767, 0.5655], ["O", 0.4185, 0.5572, 0.7514], ["O", 0.7828, 0.4972, 0.9552], ["O", 0.3247, 0.8471, 0.613], ["O", 0.9485, 0.6131, 0.8068], ["Al", 0.6999, 0.9862, 0.5918], ["O", 0.016, 0.7956, 0.6502], ["O", 0.9346, 0.697, 0.9365], ["O", 0.0115, 0.2739, 0.6501], ["O", 0.9358, 0.2696, 0.9662], ["O", 0.3815, 0.6072, 0.645], ["O", 0.6418, 0.1888, 0.6797], ["O", 0.5512, 0.7137, 0.8583], ["O", 0.3183, 0.6535, 0.888], ["Al", 0.3036, 0.4231, 0.7486], ["Al", 0.7964, 0.5101, 0.6072], ["O", 0.4268, 0.8845, 0.684], ["Al", 0.0779, 0.8052, 0.7055], ["O", 0.9376, 0.8477, 0.8451], ["Al", 0.241, 0.5404, 0.6216], ["Al", 0.4683, 0.9268, 0.7375], ["Al", 0.8975, 0.7709, 0.791], ["O", 0.2597, 0.1846, 0.5005], ["Ti", 0.3905, 0.1874, 0.786], ["Al", 0.2275, 0.8007, 0.5667], ["Ti", 0.6895, 0.4012, 0.9088], ["Al", 0.4725, 0.6526, 0.9051], ["O", 0.769, 0.7378, 0.5107], ["O", 0.2143, 0.7282, 0.8059], ["O", 0.1041, 0.1078, 0.9827], ["O", 0.3666, 0.8866, 0.8619], ["O", 0.6297, 0.9662, 0.7351], ["O", 0.5912, 0.103, 0.9935], ["Al", 0.1105, 0.5928, 0.8094], ["O", 0.2704, 0.7468, 0.5156], ["Al", 0.9313, 0.0273, 0.7278]]}, "structure_after_r2scan": {"lattice_angstrom": [[10.99, 0.0, 0.0], [0.0, 10.99, 0.0], [0.0, 0.0, 30.449]], "sites_fractional": [["Si", 0.9762, 0.9909, 0.4465], ["Si", 0.2789, 0.258, 0.4516], ["Si", 0.0233, 0.5158, 0.4537], ["Si", 0.2338, 0.7229, 0.4612], ["Si", 0.4814, 0.0162, 0.4492], ["Si", 0.773, 0.2652, 0.4416], ["Si", 0.4774, 0.4695, 0.455], ["Si", 0.78, 0.775, 0.4564], ["Ge", 0.1255, 0.3674, 0.4102], ["Si", 0.3735, 0.1307, 0.3994], ["Ge", 0.1322, 0.8724, 0.4123], ["Si", 0.3799, 0.6267, 0.4132], ["Ge", 0.6182, 0.3743, 0.4058], ["Si", 0.8753, 0.1231, 0.3997], ["Ge", 0.6207, 0.8746, 0.4139], ["Si", 0.879, 0.6272, 0.4102], ["Si", 0.0033, 0.2518, 0.3602], ["Ge", 0.2463, 0.997, 0.3604], ["Si", 0.0019, 0.7509, 0.3633], ["Ge", 0.2538, 0.5011, 0.3639], ["Si", 0.5015, 0.2517, 0.3583], ["Ge", 0.743, 0.9939, 0.3607], ["Si", 0.4988, 0.7493, 0.3645], ["Ge", 0.7524, 0.5049, 0.3624], ["Si", 0.1236, 0.1264, 0.3158], ["Si", 0.3764, 0.3736, 0.3158], ["Si", 0.1236, 0.6264, 0.3158], ["Si", 0.3764, 0.8736, 0.3158], ["Si", 0.6236, 0.1264, 0.3158], ["Si", 0.8764, 0.3736, 0.3158], ["Si", 0.6236, 0.6264, 0.3158], ["Si", 0.8764, 0.8736, 0.3158], ["Si", 0.9986, 0.0014, 0.2717], ["Si", 0.2514, 0.2486, 0.2717], ["Si", 0.9986, 0.5014, 0.2717], ["Si", 0.2514, 0.7486, 0.2717], ["Si", 0.4986, 0.0014, 0.2717], ["Si", 0.7514, 0.2486, 0.2717], ["Si", 0.4986, 0.5014, 0.2717], ["Si", 0.7514, 0.7486, 0.2717], ["Ge", 0.1236, 0.3736, 0.2266], ["Si", 0.3764, 0.1264, 0.2266], ["Ge", 0.1236, 0.8736, 0.2266], ["Si", 0.3764, 0.6264, 0.2266], ["Ge", 0.6236, 0.3736, 0.2266], ["Si", 0.8764, 0.1264, 0.2266], ["Ge", 0.6236, 0.8736, 0.2266], ["Si", 0.8764, 0.6264, 0.2266], ["Si", 0.9986, 0.2486, 0.1805], ["Ge", 0.2514, 0.0014, 0.1805], ["Si", 0.9986, 0.7486, 0.1805], ["Ge", 0.2514, 0.5014, 0.1805], ["Si", 0.4986, 0.2486, 0.1805], ["Ge", 0.7514, 0.0014, 0.1805], ["Si", 0.4986, 0.7486, 0.1805], ["Ge", 0.7514, 0.5014, 0.1805], ["Si", 0.1236, 0.1264, 0.1354], ["Si", 0.3764, 0.3736, 0.1354], ["Si", 0.1236, 0.6264, 0.1354], ["Si", 0.3764, 0.8736, 0.1354], ["Si", 0.6236, 0.1264, 0.1354], ["Si", 0.8764, 0.3736, 0.1354], ["Si", 0.6236, 0.6264, 0.1354], ["Si", 0.8764, 0.8736, 0.1354], ["Si", 0.0025, 0.9944, 0.0905], ["Si", 0.2512, 0.2518, 0.09], ["Si", 0.9976, 0.5027, 0.0894], ["Si", 0.247, 0.757, 0.0922], ["Si", 0.4942, 0.0041, 0.0899], ["Si", 0.749, 0.2492, 0.0919], ["Si", 0.4979, 0.4974, 0.0908], ["Si", 0.7538, 0.7503, 0.0898], ["Ge", 0.114, 0.3652, 0.0433], ["Si", 0.3883, 0.1434, 0.0436], ["Ge", 0.1221, 0.866, 0.0404], ["Si", 0.3757, 0.6361, 0.0506], ["Ge", 0.6151, 0.36, 0.0446], ["Si", 0.8653, 0.1135, 0.0498], ["Ge", 0.6165, 0.869, 0.046], ["Si", 0.8898, 0.641, 0.0419], ["Si", 0.0013, 0.2074, 0.0035], ["Ge", 0.2436, 0.0282, 0.9987], ["Si", 0.0136, 0.7399, 0.9822], ["Ge", 0.2242, 0.5364, 0.0093], ["Si", 0.5359, 0.2333, 0.9853], ["Ge", 0.7262, 0.0087, 0.9979], ["Si", 0.5167, 0.7215, 0.0011], ["Ge", 0.7379, 0.5156, 0.0102], ["Al", 0.669, 0.6394, 0.8313], ["O", 0.3681, 0.0479, 0.7546], ["O", 0.1029, 0.2355, 0.8925], ["O", 0.2213, 0.7388, 0.7054], ["Ti", 0.0359, 0.0008, 0.5479], ["Al", 0.4137, 0.982, 0.6271], ["O", 0.4981, 0.0832, 0.8888], ["O", 0.0869, 0.5269, 0.6502], ["Al", 0.5022, 0.5045, 0.6389], ["O", 0.531, 0.213, 0.8025], ["Al", 0.6138, 0.4346, 0.5466], ["O", 0.7516, 0.0596, 0.8317], ["Al", 0.8823, 0.5442, 0.9167], ["O", 0.2625, 0.3022, 0.7875], ["O", 0.0507, 0.957, 0.7123], ["O", 0.8638, 0.3832, 0.8864], ["O", 0.4225, 0.7913, 0.7706], ["O", 0.9542, 0.0438, 0.8957], ["O", 0.9498, 0.7194, 0.7329], ["O", 0.8796, 0.3639, 0.4529], ["Al", 0.6264, 0.1557, 0.5219], ["Ti", 0.1366, 0.2515, 0.8357], ["Al", 0.6995, 0.9355, 0.7874], ["Al", 0.5994, 0.1161, 0.8477], ["O", 0.9746, 0.0465, 0.6041], ["O", 0.4982, 0.3356, 0.6389], ["O", 0.035, 0.473, 0.9258], ["O", 0.3806, 0.9406, 0.4789], ["O", 0.8207, 0.9824, 0.6788], ["O", 0.5824, 0.9765, 0.6332], ["O", 0.2717, 0.4188, 0.8844], ["O", 0.4178, 0.2722, 0.956], ["O", 0.1865, 0.5327, 0.7601], ["O", 0.7184, 0.6121, 0.7389], ["O", 0.2847, 0.1318, 0.8433], ["Al", 0.8507, 0.7658, 0.5531], ["O", 0.4775, 0.748, 0.951], ["O", 0.752, 0.1285, 0.6069], ["Al", 0.5795, 0.5382, 0.7452], ["O", 0.5183, 0.4916, 0.9099], ["Ti", 0.3362, 0.0489, 0.5224], ["O", 0.4212, 0.0434, 0.5712], ["O", 0.408, 0.3082, 0.7175], ["O", 0.8764, 0.1763, 0.7334], ["O", 0.6116, 0.5266, 0.5971], ["O", 0.1991, 0.9597, 0.5489], ["Al", 0.8936, 0.4621, 0.8326], ["O", 0.2581, 0.0178, 0.9357], ["O", 0.8098, 0.3601, 0.8012], ["O", 0.7969, 0.8651, 0.5971], ["O", 0.773, 0.453, 0.5451], ["Al", 0.4724, 0.8333, 0.8257], ["O", 0.7782, 0.351, 0.6229], ["O", 0.6471, 0.2883, 0.8618], ["O", 0.8564, 0.5822, 0.6547], ["O", 0.1257, 0.623, 0.4589], ["O", 0.7808, 0.5719, 0.8663], ["Al", 0.6427, 0.3465, 0.8059], ["O", 0.1568, 0.6657, 0.5933], ["O", 0.8763, 0.8875, 0.4584], ["O", 0.7232, 0.7714, 0.8028], ["O", 0.6172, 0.6164, 0.9971], ["Al", 0.8936, 0.2126, 0.6081], ["O", 0.9918, 0.846, 0.5467], ["O", 0.368, 0.3718, 0.4638], ["O", 0.9449, 0.2537, 0.5555], ["Ti", 0.3295, 0.278, 0.6583], ["O", 0.0081, 0.0588, 0.4932], ["Al", 0.6646, 0.0306, 0.6815], ["Al", 0.3878, 0.3987, 0.925], ["Al", 0.8234, 0.317, 0.7459], ["O", 0.8598, 0.9343, 0.7714], ["O", 0.7429, 0.2337, 0.4935], ["Al", 0.2957, 0.6697, 0.758], ["O", 0.5698, 0.4879, 0.6897], ["O", 0.8897, 0.6298, 0.5798], ["O", 0.6437, 0.2886, 0.9497], ["Al", 0.8538, 0.5923, 0.7127], ["Ti", 0.8881, 0.3613, 0.5165], ["O", 0.134, 0.6455, 0.9743], ["Al", 0.0917, 0.9989, 0.9253], ["Ti", 0.917, 0.0215, 0.8403], ["O", 0.0251, 0.8658, 0.951], ["O", 0.6673, 0.0103, 0.5355], ["O", 0.006, 0.474, 0.5054], ["O", 0.9158, 0.4346, 0.7214], ["Ti", 0.1884, 0.542, 0.9102], ["O", 0.5374, 0.4941, 0.5027], ["O", 0.5587, 0.9616, 0.8148], ["O", 0.2999, 0.4975, 0.9586], ["Ti", 0.0434, 0.3862, 0.6821], ["Al", 0.9874, 0.3204, 0.916], ["Al", 0.9956, 0.6456, 0.6236], ["O", 0.5066, 0.1271, 0.4852], ["O", 0.0941, 0.6544, 0.8722], ["Al", 0.0009, 0.7865, 0.8926], ["Al", 0.3293, 0.7625, 0.6612], ["Al", 0.5606, 0.3208, 0.6988], ["O", 0.3436, 0.1215, 0.6486], ["O", 0.6578, 0.3434, 0.7448], ["Al", 0.9106, 0.9226, 0.6352], ["O", 0.6014, 0.5076, 0.8048], ["O", 0.1981, 0.3467, 0.6996], ["Al", 0.6465, 0.2528, 0.6187], ["Al", 0.2289, 0.7752, 0.86], ["O", 0.0275, 0.1386, 0.8169], ["O", 0.0576, 0.4186, 0.8288], ["O", 0.1289, 0.8867, 0.8812], ["O", 0.2758, 0.3886, 0.6165], ["Al", 0.3521, 0.0303, 0.8859], ["O", 0.5939, 0.2761, 0.5613], ["O", 0.4079, 0.5477, 0.7486], ["O", 0.7705, 0.49, 0.9522], ["O", 0.3176, 0.8436, 0.6107], ["O", 0.9412, 0.6064, 0.8047], ["Al", 0.6901, 0.9851, 0.5892], ["O", 0.0056, 0.7943, 0.6482], ["O", 0.9243, 0.6905, 0.9344], ["O", 0.9987, 0.2703, 0.6478], ["O", 0.9274, 0.2654, 0.9636], ["O", 0.3695, 0.6063, 0.6423], ["O", 0.6303, 0.1882, 0.6762], ["O", 0.5403, 0.7105, 0.8568], ["O", 0.3113, 0.6627, 0.8917], ["Al", 0.2929, 0.4142, 0.7451], ["Al", 0.7843, 0.5106, 0.6055], ["O", 0.4161, 0.8833, 0.6823], ["Al", 0.066, 0.8038, 0.7041], ["O", 0.9268, 0.8401, 0.8431], ["Al", 0.2277, 0.539, 0.6202], ["Al", 0.4557, 0.9236, 0.7368], ["Al", 0.8861, 0.7634, 0.7899], ["O", 0.2566, 0.182, 0.4975], ["Ti", 0.3704, 0.1711, 0.7913], ["Al", 0.2231, 0.7955, 0.5646], ["Ti", 0.6764, 0.391, 0.9089], ["Al", 0.4671, 0.6527, 0.9055], ["O", 0.7621, 0.7371, 0.5073], ["O", 0.2081, 0.7127, 0.8057], ["O", 0.095, 0.1042, 0.98], ["O", 0.3525, 0.8841, 0.858], ["O", 0.6173, 0.9638, 0.7327], ["O", 0.5864, 0.0937, 0.9878], ["Al", 0.1025, 0.576, 0.8085], ["O", 0.2633, 0.7435, 0.5127], ["Al", 0.9156, 0.0258, 0.7265]]}, "definitions": "The barrier for holes is the channel's valence edge less the insulator's, and that for electrons is the insulator's conduction edge less the channel's. By our own rule, the glass's valence edge passes over one filled level for every 20 anions, which in oxides usually puts it 0.2 to 0.7 eV under the highest, and with nitrogen can put it further. Its conduction edge passes over up to as many empty levels that are spread over fewer than ten atoms.", "notes_on_the_results": {"why_null": "Most of this design's stacks have no gap, so charge can cross their interfaces and pin the line-up. The mean barriers are left null, as are those of each stack with no gap."}, "run_times": ["r²SCAN and HSE06 on the channel's crystal in our DFT code (8 atoms): 120 s on 16 vCPUs (Intel Xeon).", "melt, quench and vibrations of the glass with PET-MAD, 6 runs (117 atoms): 1,139 to 1,204 s each on 4 vCPUs (Intel Xeon).", "r²SCAN relaxation of the glass in our DFT code, 6 runs (117 atoms): 172 to 680 s each on 16 vCPUs (AMD EPYC, Intel Xeon).", "levels of the glass in our DFT code, once with HSE06 and twice with dielectric-dependent PBE0, 6 runs (117 atoms): 210 to 465 s each on 16 vCPUs (AMD EPYC).", "melt and quench of the insulator on the channel with PET-MAD, 10 runs (234 atoms): 665 to 1,582 s each on 16 vCPUs (AMD EPYC, Intel Xeon).", "r²SCAN relaxation of the stack in our DFT code, 10 runs (234 atoms): 103 to 419 s each on 16 vCPUs (AMD EPYC, Intel Xeon)."]}